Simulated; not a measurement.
{"formula": "Al2Ge2O7", "space_group": "C2/c", "property": "surface energy and band edges", "of": {"face": "(0 0 1)", "termination": "Al, with 2 O at 0.74 Å beneath it as cut"}, "method": {"name": "r²SCAN on a slab, with HSE06 for the band edges that are marked so", "program": "dft", "known_error": "In our tests on ten faces, ionisation energies were on average 0.4 eV off in HSE06 and 0.8 in r²SCAN, and up to 1.1 and 1.7 too low (MgO), and seven faces' affinities 0.3 and 0.4 eV off on average, and up to 0.9 and 1.2; the surface energy is untested."}, "notes": ["The cut breaks 14.4 Al–O (1.83 to 1.91 Å) bonds per nm², for the two new faces together.", "The slab is bare and stoichiometric. A learned potential (PET-OMat) chose its cut and starting positions, from which r²SCAN relaxed it, with its middle held. A reconstruction may have been missed.", "The remaining notes are on the crystal's structure and ground state.", "The gap in r²SCAN is typically 20 to 30% too narrow, by our tests."], "values": {"surface_energy_J_per_m2": 1.52, "ionisation_energy_eV": 7.15, "electron_affinity_eV": 2.71, "ionisation_energy_hse06_eV": 8.0, "electron_affinity_hse06_eV": 2.37, "gap_at_face_eV": 4.44, "tensile_surface_stress_averaged_over_directions_N_per_m": -2.6, "outer_atoms_move_out_from_slab_middle_A": {"Al": -0.72}}, "structure": {"cell": {"a": 7.159, "b": 7.741, "c": 9.715, "beta": 110.49}, "sites": [["Al", "8f", 0.1707, 0.0769, 0.4788], ["Ge", "8f", 0.2407, 0.2517, 0.7946], ["O", "4e", 0, 0.6659, 0.25], ["O", "8f", 0.1008, 0.0831, 0.1026], ["O", "8f", 0.2111, 0.2723, 0.3714], ["O", "8f", 0.2133, 0.4313, 0.1014]], "relaxed_in": "r²SCAN", "starting_structure": "a measured one from the Crystallography Open Database", "slab": {"atoms": 66, "thickness_A": 27.3, "surface_cell": {"a": 5.27, "b": 5.27, "gamma": 94.5}}}, "ground_state": {"method": "r²SCAN", "program": "dft", "energy_above_hull_meV_per_atom": 28, "magnetic_order": "none"}, "run_times": {"this_property": ["The learned potential PET-OMat, first guess at the structure, which DFT may not use (22 atoms): 9 s on 4 vCPUs (Intel Xeon).", "The learned potential PET-OMat, screening and relaxations of candidate slabs, 4 runs: from 2.0 min (at most 128 atoms, 1 face) to 12 min (at most 128 atoms, 13 faces) on 16 vCPUs (AMD EPYC), summing to 21 min.", "r²SCAN relaxation in a fixed cell, 6 runs (cell with vacuum): from 67 s (66 atoms, 16 k-points, 4 steps) to 4.7 min (88 atoms, 8 k-points, 6 steps) on 16 vCPUs, summing to 19 min.", "r²SCAN single point, 9 runs (cell with vacuum): from 13 s (44 atoms, 16 k-points) to 2.5 min (88 atoms, 12 k-points) on 16 vCPUs, summing to 6.5 min.", "r²SCAN single point, 3 runs (22 atoms): from 5 s (48 k-points) to 9 s (60 k-points) on 4 vCPUs (AMD EPYC), summing to 23 s.", "r²SCAN single point with band energies, 3 runs (cell with vacuum): from 2.7 min (88 atoms, 12 k-points, bands at 22 k-points) to 3.5 min (66 atoms, 16 k-points, bands at 38 k-points) on 16 vCPUs, summing to 9.2 min.", "r²SCAN single point with band energies, 2 runs (22 atoms, 30 k-points, bands at 1 k-point): 5 s each on 4 vCPUs (AMD EPYC).", "HSE06 single point with band energies (22 atoms, 30 k-points, bands at 1 k-point): 59 s on 16 vCPUs (AMD EPYC).", "HSE06 single point, 3 runs (cell with vacuum): from 3.4 min (44 atoms, 9 k-points) to 21 min (66 atoms, 6 k-points) on 16 vCPUs, summing to 39 min.", "Together these used 25 vCPU-hours.", "These runs were for 3 cuts of its faces together."]}}